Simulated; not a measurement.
{"formula": "Tl3NbSe2S2", "space_group": "Fmm2", "property": "electric field gradients and quadrupole couplings", "method": {"name": "r²SCAN+rVV10", "program": "dft", "known_error": "In our tests on 74 crystals, 83 quadrupole couplings of various elements lay typically 10% from the measured ones, and within 25% four times in five, though small ones can be far off."}, "notes": ["The gradients are for atoms at rest. Vzz is the tensor's principal value of largest size. A coupling is the size of eQVzz/h, for the isotope's tabulated quadrupole moment Q (Stone, IAEA, INDC(NDS)-0833, 2021). A site's number counts its element's sites in the structure's order.", "Spin–orbit coupling is left out, which can move the gradients at and beside Tl. In our tests it moved some heavy elements' by next to nothing, and Bi's in Bi₂Se₃ by over half.", "We haven't compared a gradient at Tl1 and Tl2 with measurement, so the known error doesn't cover it.", "The remaining notes are on the crystal's structure and ground state.", "The gap in r²SCAN+rVV10 is typically 20 to 30% too narrow, by our tests.", "With spin–orbit coupling a gap in r²SCAN+rVV10 is usually too narrow, so it needn't be nearer the real one than the gap without."], "structure": {"cell": {"a": 10.596, "b": 11.299, "c": 7.79}, "sites": [["Tl", "4a", 0, 0, 0], ["Tl", "8b", 0.25, 0.25, 0.054], ["Nb", "4a", 0, 0, 0.5083], ["Se", "8c", 0, 0.1781, 0.3354], ["S", "8d", 0.1723, 0, 0.681]], "relaxed_in": "r²SCAN+rVV10", "starting_structure": "a calculated one, made by putting other elements into a structure from the Materials Project or the Crystallography Open Database and relaxing it with the learned potential PET-OMat"}, "values": {"sites": {"Tl1": {"Vzz_1e21_V_per_m2": -13.1, "asymmetry": 0.27}, "Tl2": {"Vzz_1e21_V_per_m2": -11.3, "asymmetry": 0.05}, "Nb": {"Vzz_1e21_V_per_m2": -0.35, "asymmetry": 0.36, "Vzz_axis": "along a", "isotope": "93Nb", "quadrupole_coupling_size_MHz": 2.73, "highest_NQR_line_MHz": 0.45}, "Se": {"Vzz_1e21_V_per_m2": -3.91, "asymmetry": 0.34}, "S": {"Vzz_1e21_V_per_m2": -2.8, "asymmetry": 0.33, "isotope": "33S", "quadrupole_coupling_size_MHz": 4.7, "highest_NQR_line_MHz": 2.39}}}, "ground_state": {"method": "r²SCAN+rVV10", "program": "dft", "energy_above_hull_meV_per_atom": 13, "magnetic_order": "none"}, "notes_on_the_results": {"notes": ["By Löwdin's projections, Nb's d orbitals hold 3.86 electrons, and dxy + dx²−y² − (dxz + dyz)/2 − dz² is 0.00, with z along the axis of Vzz. These counts move charge from anions to cations, so they compare only between sites with like neighbours, and to about 0.03 electron. A positive imbalance makes Vzz more positive, but uneven p orbitals, which aren't counted, often outweigh it."]}, "run_times": {"this_property": ["r²SCAN+rVV10 single point with electric field gradients (8 atoms, 192 k-points): 62 s on 4 vCPUs (Intel Xeon).", "r²SCAN+rVV10 single point (8 atoms, 192 k-points): 18 s on 4 vCPUs (AMD EPYC).", "Together these used 5.3 vCPU-minutes."]}}